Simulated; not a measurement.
{"material": "amorphous Hf₅₁Zr₄₉ oxynitride with 5% N", "family": "amorphous high-κ oxides", "design": {"base": "Hf", "second": "Zr", "second_percent": 49, "third": null, "third_percent": 0, "fourth": null, "fourth_percent": 0, "nitrogen": 5}, "nominal_atomic_percent": {"Hf": 17.28, "N": 3.31, "O": 62.81, "Zr": 16.6}, "method": "One cell of this glass, which learned potentials quenched from the melt and DFT then relaxed. One cell's values scatter about the glass's. Springs kept the hot anions from pairing. So fast a quench leaves more disorder than a real glass has, and the composition may really crystallise or unmix. VASP then calculated the cells in r²SCAN+rVV10 at one k-point, without spin. A cell counts as relaxed if no force is over 0.15 eV/Å. A learned potential proposes how the ions follow a strain or a field, and directions in which it slides are pinned. That can leave one cell's modulus a fifth too high. The moduli are Voigt's averages, an upper bound. Neighbours are counted within 1.32 times the cation's usual distance to its three nearest anions, and their means are over the cations. The mean bond length averages each kind of bond's median. The formation energy is from the elements' crystals and molecules, whose runs had their own cutoff and k-meshes, with no correction. The electrons' responses are plain r²SCAN's. The spectrum is of independent electrons on a finer mesh, with the empty bands raised by HSE06's shift. Tauc's line is fitted where α is 30,000 to 200,000 per cm, and no gap is given where it ends well below the cells' lowest transitions. The index is at 633 nm, from ε∞ in a finite field, with that spectrum's dispersion.", "check_against_measurements": {"summary": "Against measurements on dense films and bulk glasses of oxides and oxynitrides, this method's mean error, and its root-mean-square error in a change, were: density 1% low and 5% (45 cases); Young's modulus 18% low and 21% (29 cases); index 1% high and 3% (34 cases); dielectric constant κ 3% low and 37% (76 cases); Tauc gap 13% low and 23% (31 cases, and 1 with no value). Over amorphous materials of all sorts, they were 1% high and 2% for 50 bond lengths, and 1% high and 13% for 53 coordination numbers. No formation energy or thermal conductivity was compared.", "properties": {"density": {"bar": "met", "least_change_taken_as_resolved": "12%"}, "Young's modulus": {"bar": "missed, with an error in a change of 21% (23% among films), against a bar of 11% and 64% for predicting no change", "least_change_taken_as_resolved": "26%"}, "refractive index": {"bar": "missed, with an error in a change of 4.1% among films, against a bar of 3.5% and 19% for predicting no change", "least_change_taken_as_resolved": "7%"}, "dielectric constant κ": {"bar": "missed, with an error in a change of 37% (45% among films), against a bar of 15% and 90% for predicting no change", "least_change_taken_as_resolved": "57%"}, "Tauc gap": {"bar": "missed, with an error in a change of 23%, against a bar of 9% and 39% for predicting no change", "least_change_taken_as_resolved": "26%"}, "mean bond length": {"bar": "missed, with an error in a change of 2.7% among films, against a bar of 2% and 22% for predicting no change", "least_change_taken_as_resolved": "4%"}, "mean coordination number": {"bar": "missed, with an error in a change of 13% (15% among films), against a bar of 10% and 69% for predicting no change", "least_change_taken_as_resolved": "17%"}}}, "known_limit": "In the comparison with measurements, five of nine films with much La or Zr had a calculated κ of 1.6 to 1.8 times the measured one, though two of LaLuO₃ had a third too little. So a rise in κ that comes from adding either may not be real.", "atoms_in_the_cell": {"Hf": 17, "N": 2, "O": 63, "Zr": 16}, "density_g_per_cm3": 7.616, "youngs_modulus_gpa": 157.811, "mean_coordination": 6.545, "mean_bond_length_angstrom": 2.129, "formation_energy_ev_per_atom": -3.624, "static_dielectric_constant": 23.044, "refractive_index": 2.18, "tauc_gap_ev": 4.602, "bulk_modulus_gpa": 139.161, "shear_modulus_gpa": 60.187, "electronic_dielectric_constant": 4.586, "hse06_gap_between_levels_at_gamma_ev": 4.439, "failures": [], "structure_from_the_learned_potential": {"cubic_cell_side_angstrom": 10.671, "positions_angstrom": {"Hf": [[8.714, 0.652, 2.201], [1.161, 1.603, 4.598], [9.208, 7.742, 0.817], [4.909, 9.728, 8.211], [8.349, 0.679, 9.707], [7.11, 6.154, 2.606], [2.155, 3.935, 9.241], [3.728, 0.349, 2.914], [5.298, 1.2, 10.547], [5.979, 8.377, 4.923], [10.405, 8.965, 8.649], [5.389, 8.185, 0.978], [0.603, 5.955, 2.972], [5.683, 4.489, 10.054], [6.49, 4.644, 6.866], [1.123, 4.639, 6.036], [7.505, 7.809, 8.558]], "N": [[9.023, 6.79, 9.633], [3.867, 0.037, 9.639]], "O": [[9.994, 8.547, 4.723], [9.577, 9.455, 1.934], [6.082, 8.409, 7.015], [2.577, 5.961, 2.087], [0.361, 0.81, 6.298], [8.684, 9.3, 9.881], [0.319, 4.754, 10.087], [4.724, 2.804, 9.205], [10.392, 5.931, 7.168], [1.029, 8.186, 9.947], [4.069, 7.819, 5.302], [3.092, 4.312, 7.367], [4.777, 1.788, 4.012], [2.194, 6.433, 6.05], [3.437, 8.001, 0.29], [4.836, 10.064, 1.45], [7.25, 1.599, 3.456], [2.134, 10.271, 4.42], [3.405, 4.595, 0.102], [8.269, 1.514, 5.742], [5.247, 7.254, 3.035], [7.47, 7.022, 4.466], [10.161, 0.368, 3.863], [0.705, 8.979, 6.94], [5.796, 2.793, 6.383], [3.345, 8.497, 7.664], [6.495, 0.487, 8.927], [4.464, 4.41, 2.949], [7.206, 0.613, 0.784], [10.407, 5.714, 4.716], [9.798, 0.981, 0.569], [4.218, 1.956, 1.511], [9.343, 0.169, 7.963], [4.982, 5.532, 5.737], [7.417, 9.873, 5.173], [0.454, 3.645, 7.749], [5.902, 8.445, 9.69], [4.685, 0.407, 6.693], [9.359, 2.599, 2.432], [5.114, 10.022, 4.141], [8.194, 4.441, 5.806], [2.426, 6.059, 8.939], [1.629, 2.616, 0.248], [7.346, 8.038, 1.565], [7.748, 6.277, 7.29], [2.101, 4.732, 4.139], [2.208, 1.925, 2.952], [6.35, 3.066, 0.651], [1.759, 7.664, 3.876], [6.019, 5.943, 0.79], [9.098, 6.136, 2.13], [5.355, 5.715, 8.42], [2.462, 2.491, 5.774], [9.455, 2.545, 9.373], [2.019, 10.132, 1.8], [0.804, 10.611, 9.33], [10.631, 3.18, 4.942], [8.878, 8.515, 7.168], [0.681, 4.234, 2.001], [7.232, 4.272, 3.316], [0.507, 7.495, 1.603], [7.358, 4.219, 8.813], [2.283, 2.008, 8.436]], "Zr": [[2.71, 3.688, 1.958], [0.579, 9.247, 3.078], [6.21, 0.931, 5.248], [9.396, 4.975, 8.656], [2.307, 9.829, 10.499], [3.882, 2.304, 7.185], [9.118, 6.836, 5.771], [0.318, 1.589, 8.104], [3.654, 6.101, 4.068], [10.409, 2.982, 0.646], [2.209, 8.601, 5.751], [2.068, 6.6, 0.173], [5.819, 2.946, 2.628], [3.776, 6.444, 7.39], [9.342, 10.259, 5.854], [8.669, 3.051, 4.446]]}}, "structure_relaxed_by_dft": {"cubic_cell_side_angstrom": 10.643, "positions_angstrom": {"Hf": [[8.685, 0.654, 2.188], [1.152, 1.597, 4.582], [9.179, 7.727, 0.823], [4.893, 9.701, 8.179], [8.316, 0.682, 9.672], [7.09, 6.148, 2.613], [2.214, 3.908, 9.206], [3.711, 0.352, 2.908], [5.271, 1.195, 10.526], [5.954, 8.347, 4.909], [10.37, 8.936, 8.621], [5.36, 8.16, 0.978], [0.582, 5.939, 2.969], [5.655, 4.49, 10.037], [6.486, 4.63, 6.855], [1.152, 4.622, 6.03], [7.466, 7.757, 8.56]], "N": [[8.95, 6.717, 9.648], [3.844, 0.054, 9.591]], "O": [[9.958, 8.508, 4.694], [9.54, 9.446, 1.924], [6.025, 8.324, 7.01], [2.561, 5.95, 2.085], [0.362, 0.815, 6.283], [8.65, 9.258, 9.853], [0.382, 4.775, 10.076], [4.647, 2.837, 9.18], [10.388, 5.924, 7.168], [0.994, 8.13, 9.917], [4.048, 7.811, 5.299], [3.116, 4.308, 7.315], [4.761, 1.796, 4.005], [2.188, 6.425, 6.041], [3.416, 7.959, 0.289], [4.792, 10.049, 1.422], [7.238, 1.593, 3.44], [2.138, 10.253, 4.413], [3.416, 4.604, 0.12], [8.265, 1.504, 5.72], [5.229, 7.258, 3.033], [7.446, 6.992, 4.469], [10.139, 0.368, 3.845], [0.648, 8.999, 6.887], [5.8, 2.778, 6.363], [3.298, 8.509, 7.651], [6.459, 0.504, 8.894], [4.465, 4.418, 2.951], [7.172, 0.6, 0.779], [10.382, 5.68, 4.712], [9.758, 0.984, 0.547], [4.214, 1.96, 1.513], [9.313, 0.171, 7.95], [4.995, 5.54, 5.714], [7.385, 9.823, 5.207], [0.492, 3.644, 7.751], [5.873, 8.451, 9.673], [4.676, 0.391, 6.653], [9.353, 2.595, 2.423], [5.111, 9.996, 4.106], [8.188, 4.436, 5.797], [2.475, 6.037, 8.902], [1.649, 2.602, 0.224], [7.32, 8.019, 1.569], [7.762, 6.227, 7.3], [2.1, 4.714, 4.125], [2.201, 1.922, 2.937], [6.334, 3.06, 0.64], [1.753, 7.638, 3.869], [5.989, 5.942, 0.799], [9.076, 6.12, 2.145], [5.373, 5.739, 8.413], [2.461, 2.489, 5.746], [9.431, 2.57, 9.34], [2.008, 10.107, 1.796], [0.806, 10.564, 9.296], [10.612, 3.178, 4.944], [8.829, 8.48, 7.171], [0.688, 4.217, 2.003], [7.231, 4.262, 3.303], [0.495, 7.491, 1.613], [7.313, 4.167, 8.783], [2.284, 1.978, 8.387]], "Zr": [[2.712, 3.685, 1.966], [0.577, 9.219, 3.058], [6.204, 0.928, 5.23], [9.368, 4.939, 8.629], [2.312, 9.786, 10.467], [3.88, 2.287, 7.146], [9.102, 6.804, 5.767], [0.327, 1.586, 8.086], [3.623, 6.107, 4.042], [10.404, 2.979, 0.64], [2.191, 8.591, 5.746], [2.031, 6.546, 0.151], [5.803, 2.946, 2.626], [3.806, 6.454, 7.344], [9.327, 10.22, 5.847], [8.662, 3.048, 4.43]]}}, "run_times": ["melt and quench on the learned potential PET-MAD-S 1.6 (with VASP's single points, to correct its pressure), 6 runs (98 to 103 atoms): 6,238 to 14,722 s each on 4 vCPUs (AMD EPYC).", "r²SCAN+rVV10 relaxation in VASP, 6 runs (98 to 103 atoms): 304 to 861 s each on 16 vCPUs (AMD EPYC, Intel Xeon).", "r²SCAN response to a field in VASP, 4 runs (98 to 103 atoms): 1,084 to 2,545 s each on 16 vCPUs (AMD EPYC, Intel Xeon).", "r²SCAN+rVV10 force constants in VASP, 4 runs (98 to 103 atoms): 503 to 766 s each on 16 vCPUs (AMD EPYC, Intel Xeon).", "r²SCAN+rVV10 elastic constants in VASP, 5 runs (98 to 103 atoms): 775 to 1,563 s each on 16 vCPUs (AMD EPYC).", "HSE06 levels in VASP, 4 runs (98 to 103 atoms): 174 to 415 s each on 16 vCPUs (AMD EPYC, Intel Xeon).", "r²SCAN optical spectrum in VASP, 4 runs (98 to 103 atoms): 712 to 1,142 s each on 16 vCPUs (AMD EPYC).", "r²SCAN+rVV10 elastic constants in VASP, with no result: 1,278 s on 16 vCPUs (AMD EPYC)."]}